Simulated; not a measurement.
{"film": "amorphous In–Ga–Zn oxide (In:Ga:Zn = 1:3:6)", "defect": "one added H", "method": "Plane-wave PAW DFT in VASP 6.6.1, with the potentials In_d, Ga_d_GW, Zn, O and H, at 450 eV, in a periodic amorphous cell of about 72 metal atoms, made self-consistent at the one k-point (¼, ¼, ¼). Each run begins with a rough one in PBEsol, which in a charged cell gives a BRMIX warning, as it starts from neutral atoms. Every run is a single point at a structure that r²SCAN relaxed in our DFT code, in a cell that a learned potential had quenched. A defect's structure is a minimum from a search about one site. It needn't be the lowest there, nor its charge the stable one. The cell has one defect for about 100 O, and a uniform background cancels any charge. Its O are matched to the perfect film's by the least movement, which also names any vacant site, and a distance from the defect is from the nearest of that site and its H. r²SCAN and LAK are meta-GGAs, and HSE06 is a screened hybrid. A quadrupole coupling, as NMR sees it, is C_Q = eQV_zz/h, where V_zz is the largest principal value in size of the electric field gradient at the nucleus, with the atoms at rest and no spin. η is that tensor's asymmetry, from 0 to 1, and near 1 the sign of C_Q means little. Q is 2.85783 for ²H, −25.58 for ¹⁷O, 772 for ¹¹⁵In, 107 for ⁷¹Ga and 122 for ⁶⁷Zn, in mb (Pyykkö, Mol. Phys. 116, 1328, 2018), the last good to 8%. The cores are frozen, so their polarisation is left out. The atoms described are any H, any hydroxyl's O, the nearest metal to any H on metal and, where electrons are trapped, the nearby metal or pair of metals whose spheres gain most s electrons in r²SCAN. Beside an H, those must also match the metals that hold the electrons in our DFT code. If that leaves no O or no metal, the most changed one is added, which is that within 4 Å whose 1s level the defect moves most, up or down. In, Ga and Zn count as bonded to O within 2.65, 2.35 and 2.5 Å, and to H within 2.45, 2.2 and 2.25, and H to O within 1.3.", "film's_making": "The film is modelled by 8 cubic, periodic and stoichiometric cells of 154 atoms, with no surface and no hydrogen of their own. A learned potential cooled each from a melt, at 10 K/ps from 1,900 to 700 K, at no pressure. r²SCAN relaxed the cells to zero pressure, though a cube keeps a shear stress of about 1 GPa, and aged them: it put a vacancy (neutral, and +2) or a proton at each O, or a hydride beside each metal atom, relaxed, undid that and relaxed again, and kept any form that was over 0.04 eV lower with no O–O or metal–metal bond. A wider search can still find lower ones. A sputtered or ALD film isn't made so, and its structure may differ.", "known_errors": "Against PySCF's r²SCAN with all electrons in 11 small molecules, the gradients at In, Ga and Zn were on average 10 to 12% too small with the usual potentials, and 2 to 4% with semicore ones, which free the next s and p shells. With either they were about 4% too small at O, and 3% too large at H. In four cells of amorphous InGaZnO₄, semicore potentials raised In's by 10%, Ga's by 9% and Zn's by 4%. No value here is corrected for that. In five defects' cells with the usual potentials, a cutoff of 600 eV or four k-points moved an element's in r²SCAN by under 1% on average. No larger cell was tried, and no second code has repeated a film.", "lab_check": "Against seven measured couplings of Zn, Ga and O in crystalline oxides and hydroxides, r²SCAN's median miss was 20%, which misses our bar of 15%, LAK's 20% and HSE06's 18%. r²SCAN's were 20 to 26% too small at three Ga, 43% at the one Zn, and up to 17% too large at three O. With semicore potentials, which we tried afterwards, its median miss was 18%. We found none at In or H, or in a film.", "series": "Quadrupole couplings: added H atoms in amorphous In–Ga–Zn oxide (In:Ga:Zn = 1:3:6)", "cell": {"name": "cell 2, site 146", "atoms_with_no_defect": "In7 Ga21 Zn42 O84", "side_Å": 12.38, "film's_density_g/cm³": 5.44}, "charge": "+1", "hydrogen_is": "a hydroxyl", "atoms_within_4_Å_of_the_defect_or_described_below,_by_their_numbers_in_this_cell,_xyz_in_Å": "H 154: 0.00 0.00 0.00; O 144: -0.57 0.17 0.77; O 99: 0.54 -1.05 -1.82; Ga 24: 0.17 -0.74 2.25; Zn 49: -0.94 2.12 0.52; O 139: 0.43 2.29 -0.85; Ga 8: -1.32 -1.13 -1.97; O 116: -1.98 0.59 -1.75; O 98: 1.31 -1.90 1.45; In 1: 1.67 -2.30 -0.53; O 92: 2.60 0.99 0.91; O 146: -1.96 -2.17 -0.66; Ga 23: 2.21 2.21 -0.34; Zn 57: -3.15 0.11 0.12; O 129: 0.68 0.66 3.35; In 6: -0.80 2.26 -2.54; Zn 41: 1.28 2.26 2.35; O 130: -2.86 1.95 0.62; O 93: -1.24 -1.79 2.82; Zn 48: -2.30 -2.49 1.26; Ga 22: 1.30 -0.52 -3.47; O 117: -0.86 3.03 2.33; O 83: 3.63 -1.56 -0.12", "nuclei": [{"nucleus": "²H of atom 154", "is": "a hydroxyl's H", "neighbours_(and_how_many_O_each_metal_has)": "nearest O at 0.969 and 2.17 Å; its O has Ga at 1.89 Å (4 O), Zn at 2.00 Å (4 O)", "C_Q_MHz": {"r²SCAN": 0.283, "LAK": 0.283, "HSE06": 0.285}, "η": {"r²SCAN": 0.06, "LAK": 0.06, "HSE06": 0.06}}, {"nucleus": "¹⁷O of atom 144", "is": "a hydroxyl's O", "neighbours_(and_how_many_O_each_metal_has)": "Ga at 1.89 Å (4 O), Zn at 2.00 Å (4 O); H at 0.969 Å", "from_the_defect_Å": 0.97, "in_the_perfect_film": "Ga at 1.80 Å (4 O), Zn at 1.90 Å (4 O), Zn at 2.13 Å (5 O)", "moved_from_there_Å": 0.37, "in_the_perfect_film_in_r²SCAN": {"C_Q_MHz": 3.76, "η": 0.74}, "C_Q_MHz": {"r²SCAN": -6.56, "LAK": -6.87, "HSE06": -6.57}, "η": {"r²SCAN": 0.7, "LAK": 0.62, "HSE06": 0.73}}, {"nucleus": "⁷¹Ga of atom 24", "is": "the most changed metal within 4 Å", "neighbours": "O at 1.82, 1.84, 1.85 and 1.89 Å; nearest metal Zn at 2.85 Å", "from_the_defect_Å": 2.38, "in_the_perfect_film": "O at 1.80, 1.84, 1.87 and 1.89 Å; nearest metal Zn at 2.95 Å", "moved_from_there_Å": 0.25, "in_the_perfect_film_in_r²SCAN": {"C_Q_MHz": -9.8, "η": 0.41}, "C_Q_MHz": {"r²SCAN": 16.1, "LAK": 16.5, "HSE06": 16.8}, "η": {"r²SCAN": 0.63, "LAK": 0.61, "HSE06": 0.63}}], "other_atoms_within_4_Å": {"columns": "the atom (and its neighbours), its distance from the defect in Å, C_Q in MHz in the perfect film in r²SCAN, the same here in r²SCAN, LAK and HSE06, and η here in r²SCAN", "rows": ["O 99 (InGa2) 2.17 4.99 4.17 3.84 4.43 0.43", "Zn 49 (4 O) 2.38 25.3 -22.3 -22.6 -23.0 0.44", "O 139 (InGaZn2) 2.48 2.24 2.72 2.52 2.87 0.75", "Ga 8 (4 O) 2.62 -13.3 -16.1 -16.2 -17.0 0.15", "O 116 (InGa2Zn) 2.71 3.38 2.42 2.32 2.51 0.66", "O 98 (InGaZn) 2.73 5.47 5.45 5.15 5.63 0.65", "In 1 (5 O) 2.89 178 173 170 182 0.83", "O 92 (Ga2Zn) 2.92 4.74 4.66 4.34 4.85 0.87", "O 146 (GaZn2) 3.00 4.95 5.05 4.74 5.23 0.60", "Ga 23 (4 O) 3.14 25.6 25.8 25.9 26.8 0.98", "Zn 57 (4 O, was 5 O) 3.16 18.4 31.0 31.8 31.4 0.34", "O 129 (GaZn3) 3.48 -1.86 -1.93 -1.85 -2.03 0.69", "In 6 (6 O) 3.49 256 245 242 257 0.44", "Zn 41 (5 O) 3.50 -25.7 -26.6 -27.2 -27.6 0.77", "O 130 (InZn3) 3.52 1.37 1.55 1.46 1.60 0.34", "O 93 (GaZn3) 3.56 -1.41 -2.15 -2.09 -2.26 0.79", "Zn 48 (4 O) 3.62 29.4 29.2 29.7 29.8 0.66", "Ga 22 (4 O) 3.75 -21.6 -24.0 -24.1 -25.2 0.10", "O 117 (GaZn3) 3.92 3.34 2.93 2.78 3.05 0.85", "O 83 (InGa2) 3.95 4.58 4.64 4.26 4.90 0.79"]}, "run_times": ["r²SCAN ground state, with core levels and field gradients, in VASP, 2 runs (154 to 155 atoms): 320 to 357 s each on 16 vCPUs (AMD EPYC, Intel Xeon).", "LAK ground state, with core levels and field gradients, in VASP (155 atoms): 556 s on 16 vCPUs (Intel Xeon).", "HSE06 ground state, with core levels and field gradients, in VASP (155 atoms): 3,611 s on 16 vCPUs (AMD EPYC)."]}